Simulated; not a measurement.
{"formula": "SrLaO2At", "space_group": "P2_1/m", "property": "refractive index and optical absorption", "method": {"name": "r²SCAN with spin–orbit coupling, by independent particles, with the shift that would give HSE06's gap without the coupling, and without excitons, local fields or phonons", "program": "dft", "known_error": "In our tests it missed 15 measured gaps of compounds of Tl, Pb or Bi by 0.4 eV on average, mostly too low, and eight refractive indices were 4% too high."}, "notes": ["Each transition is smeared by 0.1 eV, which limits how well an onset is placed.", "r²SCAN misplaces the f levels of La, so the transitions from or to them are unreliable.", "The remaining notes are on the crystal's structure and ground state.", "Nearly all the compounds of At from which the hull is built are copies of like elements' compounds, so a missing competing phase is likelier than usual.", "Spin–orbit coupling, left out unless a result names it, is strong in At. In our r²SCAN tests it raised four astatides' formation energies by 0.2 eV per At atom, lowered KAtF₄'s by as much, and narrowed the astatides' gaps by up to 0.9 eV.", "The gap in r²SCAN+rVV10 is typically 20 to 30% too narrow, by our tests.", "With spin–orbit coupling a gap in r²SCAN+rVV10 is usually too narrow, so it needn't be nearer the real one than the gap without."], "values": {"refractive_index_at_long_wavelengths": 2.03, "electronic_permittivity": 4.12, "refractive_index_at_589_nm": 2.1, "refractive_index_at_589_nm_by_polarisation": {"nearly perpendicular to the bc plane": 2.05, "along b": 2.1, "at 5° from c": 2.15}, "birefringence_at_long_wavelengths": 0.082, "birefringence_at_589_nm": 0.099, "abbe_number": 19, "onset_of_direct_absorption_at_1_per_μm_eV": 3.51, "onset_above_band_gap_eV": 0.08, "onset_of_direct_absorption_at_10_per_μm_eV": 4.7, "direct_absorption_at_589_nm_per_μm": 0, "efficiency_of_an_ideal_solar_cell_0.5_μm_thick_by_direct_absorption_percent": 1.2}, "structure": {"cell": {"a": 7.493, "b": 4.369, "c": 8.384, "beta": 105.73}, "sites": [["Sr", "2e", 0.1476, 0.25, 0.4156], ["La", "2e", 0.1441, 0.25, 0.904], ["O", "2e", 0.9817, 0.25, 0.1083], ["O", "2e", 0.9955, 0.25, 0.6378], ["At", "2e", 0.5442, 0.25, 0.2606]], "relaxed_in": "r²SCAN+rVV10", "starting_structure": "a guess, made by putting other elements into another crystal's structure, with its cell estimated from like compounds, by learned potentials and a fit to DFT's volumes"}, "ground_state": {"method": "r²SCAN+rVV10", "program": "dft", "energy_above_hull_meV_per_atom": 0, "magnetic_order": "none"}, "notes_on_the_results": {"notes": ["Every transition is moved up by 0.36 eV, which without the coupling would make the least direct gap 4.07 eV, as in HSE06. The coupling narrows r²SCAN's least direct gap by 0.64 eV, to 3.08 eV, which the shift makes 3.43 eV. It narrows r²SCAN's band gap by 0.64 eV, and the same change turns the 4.07 eV in HSE06 into 3.43 eV.", "Some polarisation reaches 1 per μm at 3.46 eV, and at 4.04 eV all of them do, a spread of 0.58 eV. The first polarisation lies along b and the last perpendicular to the bc plane, 90° apart.", "Up to 10 eV, the mean ε₂, smoothed by 0.1 eV, has a peak of 5.7 at 6.9 eV.", "Without the coupling, by the same functional and shift, absorption would reach 1 per μm at 4.14 eV, which is 0.07 eV above its band gap of 4.07 eV; the spread between polarisations would be 0.62 eV; the index at 589 nm would be 2.07; the Abbe number would be 23.0; a film's efficiency would be 0.0%.", "HSE06's own gap with the coupling is 3.32 eV, where this spectrum takes 3.43."]}, "run_times": {"this_property": ["r²SCAN single point, 2 runs (10 atoms): 11 s (36 k-points) and 25 s (140 k-points) on 4 vCPUs (Intel Xeon).", "r²SCAN single point with band energies (10 atoms, 36 k-points, bands at 96 k-points): 15 s on 16 vCPUs (Intel Xeon).", "r²SCAN single point with band energies (10 atoms, 36 k-points, bands at 5 k-points): 9 s on 4 vCPUs (Intel Xeon).", "HSE06 single point with band energies (10 atoms, 30 k-points, bands at 7 k-points): 32 s on 16 vCPUs (Intel Xeon).", "r²SCAN+SOC single point with band energies (10 atoms, 36 k-points, with a search for the band edges over many further k-points): 4.7 min on 16 vCPUs (Intel Xeon).", "r²SCAN+SOC single point with independent-particle optics (10 atoms, 50 k-points, 1,350-point k-mesh for the optics, 164 empty bands): 49 min on 32 vCPUs (Intel Xeon).", "r²SCAN single point with independent-particle optics (10 atoms, 50 k-points, 1,350-point k-mesh for the optics, 82 empty bands): 2.2 min on 16 vCPUs (AMD EPYC).", "r²SCAN single point with independent-particle optics (10 atoms, 72 k-points, 82 empty bands, k·p interpolation between the k-points): 11 min on 4 vCPUs (Intel Xeon).", "Together these used 29 vCPU-hours."]}}